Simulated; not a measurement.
{"material": "amorphous Al₇₈Si₂₂ oxide", "family": "amorphous high-κ oxides", "design": {"base": "Al", "second": "Si", "second_percent": 22, "third": null, "third_percent": 0, "fourth": null, "fourth_percent": 0, "nitrogen": 0}, "nominal_atomic_percent": {"Al": 29.89, "O": 61.69, "Si": 8.43}, "method": "One cell of this glass, which learned potentials quenched from the melt and DFT then relaxed. One cell's values scatter about the glass's. Springs kept the hot anions from pairing. So fast a quench leaves more disorder than a real glass has, and the composition may really crystallise or unmix. VASP then calculated the cells in r²SCAN+rVV10 at one k-point, without spin. A cell counts as relaxed if no force is over 0.15 eV/Å. A learned potential proposes how the ions follow a strain or a field, and directions in which it slides are pinned. That can leave one cell's modulus a fifth too high. The moduli are Voigt's averages, an upper bound. Neighbours are counted within 1.32 times the cation's usual distance to its three nearest anions, and their means are over the cations. The mean bond length averages each kind of bond's median. The formation energy is from the elements' crystals and molecules, whose runs had their own cutoff and k-meshes, with no correction. The electrons' responses are plain r²SCAN's. The spectrum is of independent electrons on a finer mesh, with the empty bands raised by HSE06's shift. Tauc's line is fitted where α is 30,000 to 200,000 per cm, and no gap is given where it ends well below the cells' lowest transitions. The index is at 633 nm, from ε∞ in a finite field, with that spectrum's dispersion.", "check_against_measurements": {"summary": "Against measurements on dense films and bulk glasses of oxides and oxynitrides, this method's mean error, and its root-mean-square error in a change, were: density 1% low and 5% (45 cases); Young's modulus 18% low and 21% (29 cases); index 1% high and 3% (34 cases); dielectric constant κ 3% low and 37% (76 cases); Tauc gap 13% low and 23% (31 cases, and 1 with no value). Over amorphous materials of all sorts, they were 1% high and 2% for 50 bond lengths, and 1% high and 13% for 53 coordination numbers. No formation energy or thermal conductivity was compared.", "properties": {"density": {"bar": "met", "least_change_taken_as_resolved": "12%"}, "Young's modulus": {"bar": "missed, with an error in a change of 21% (23% among films), against a bar of 11% and 64% for predicting no change", "least_change_taken_as_resolved": "26%"}, "refractive index": {"bar": "missed, with an error in a change of 4.1% among films, against a bar of 3.5% and 19% for predicting no change", "least_change_taken_as_resolved": "7%"}, "dielectric constant κ": {"bar": "missed, with an error in a change of 37% (45% among films), against a bar of 15% and 90% for predicting no change", "least_change_taken_as_resolved": "57%"}, "Tauc gap": {"bar": "missed, with an error in a change of 23%, against a bar of 9% and 39% for predicting no change", "least_change_taken_as_resolved": "26%"}, "mean bond length": {"bar": "missed, with an error in a change of 2.7% among films, against a bar of 2% and 22% for predicting no change", "least_change_taken_as_resolved": "4%"}, "mean coordination number": {"bar": "missed, with an error in a change of 13% (15% among films), against a bar of 10% and 69% for predicting no change", "least_change_taken_as_resolved": "17%"}}}, "atoms_in_the_cell": {"Al": 30, "O": 63, "Si": 9}, "density_g_per_cm3": 3.073, "youngs_modulus_gpa": 158.929, "mean_coordination": 4.641, "mean_bond_length_angstrom": 1.795, "formation_energy_ev_per_atom": -3.142, "static_dielectric_constant": 7.365, "refractive_index": 1.646, "tauc_gap_ev": 6.03, "bulk_modulus_gpa": 113.574, "shear_modulus_gpa": 62.73, "electronic_dielectric_constant": 2.673, "hse06_gap_between_levels_at_gamma_ev": 5.672, "failures": [], "structure_from_the_learned_potential": {"cubic_cell_side_angstrom": 10.408, "positions_angstrom": {"Al": [[6.246, 2.301, 5.124], [0.122, 7.898, 1.838], [6.486, 7.452, 4.168], [9.209, 5.357, 9.946], [4.171, 8.479, 7.732], [3.414, 0.848, 5.953], [5.713, 4.799, 3.645], [1.288, 9.738, 7.349], [8.58, 0.077, 7.862], [3.209, 6.657, 2.594], [6.697, 4.335, 0.055], [0.47, 5.344, 2.768], [2.965, 5.307, 7.418], [8.316, 6.321, 7.038], [7.824, 2.686, 2.773], [5.549, 1.863, 0.585], [10.114, 0.663, 2.26], [6.913, 10.11, 3.231], [3.32, 0.367, 8.825], [2.258, 7.704, 9.725], [10.39, 4.824, 5.97], [1.224, 9.769, 4.268], [9.427, 8.347, 9.396], [0.561, 3.145, 1.495], [0.104, 1.286, 9.403], [7.731, 7.132, 1.683], [8.22, 3.21, 7.781], [3.34, 3.376, 3.397], [5.123, 2.925, 7.874], [8.388, 5.652, 3.923]], "O": [[1.074, 8.618, 5.612], [1.588, 7.906, 7.908], [1.537, 0.405, 8.862], [5.684, 2.93, 9.529], [5.016, 3.307, 4.331], [10.017, 5.071, 4.269], [5.181, 5.255, 0.098], [5.46, 6.035, 4.999], [5.238, 0.832, 5.662], [2.704, 2.306, 4.825], [9.289, 6.772, 2.591], [3.994, 5.089, 2.937], [5.234, 0.034, 2.877], [3.004, 10.085, 4.382], [6.623, 3.118, 1.476], [6.621, 6.135, 7.488], [6.932, 8.386, 2.661], [6.652, 2.819, 6.873], [2.987, 9.922, 1.841], [3.937, 1.642, 7.661], [3.06, 6.162, 9.007], [3.833, 1.114, 10.377], [2.24, 3.817, 8.015], [3.856, 2.229, 2.086], [2.586, 4.286, 0.183], [6.397, 9.113, 4.851], [6.695, 0.539, 0.512], [3.546, 8.926, 9.339], [9.994, 9.436, 7.895], [7.867, 6.776, 5.192], [0.413, 0.992, 4.052], [9.676, 0.468, 0.322], [8.851, 6.829, 8.761], [6.783, 6.064, 2.927], [7.216, 1.44, 3.915], [5.714, 9.166, 7.421], [8.384, 0.036, 2.236], [7.744, 5.781, 0.54], [9.99, 6.638, 6.453], [8.846, 4.557, 6.848], [3.179, 6.858, 0.826], [8.027, 9.651, 9.288], [7.49, 4.015, 3.962], [10.238, 4.777, 1.191], [1.379, 1.455, 1.539], [1.77, 5.812, 6.182], [4.135, 7.956, 3.302], [1.442, 6.826, 2.721], [1.598, 3.867, 2.843], [8.694, 8.45, 0.746], [9.494, 2.413, 2.234], [0.413, 9.383, 2.727], [0.634, 7.979, 0.054], [9.206, 1.705, 8.199], [1.45, 0.759, 6.23], [0.386, 5.238, 9.108], [3.174, 9.794, 7.081], [0.639, 2.824, 10.021], [7.654, 0.255, 6.463], [4.566, 4.514, 7.093], [8.124, 3.985, 9.365], [4.097, 6.919, 6.936], [0.367, 3.141, 5.865]], "Si": [[3.65, 5.515, 0.005], [6.233, 10.004, 6.179], [8.128, 10.145, 0.533], [1.118, 1.972, 5.176], [1.454, 4.09, 9.375], [1.025, 7.262, 6.514], [3.952, 9.559, 3.114], [2.954, 1.076, 1.378], [5.353, 5.91, 6.604]]}}, "structure_relaxed_by_dft": {"cubic_cell_side_angstrom": 10.38, "positions_angstrom": {"Al": [[6.232, 2.305, 5.113], [0.094, 7.889, 1.819], [6.44, 7.436, 4.142], [9.196, 5.342, 9.915], [4.162, 8.45, 7.71], [3.404, 0.852, 5.942], [5.69, 4.78, 3.624], [1.294, 9.708, 7.331], [8.563, 0.069, 7.833], [3.194, 6.644, 2.59], [6.688, 4.32, 0.056], [0.454, 5.345, 2.76], [2.956, 5.278, 7.393], [8.287, 6.315, 7.022], [7.804, 2.681, 2.773], [5.526, 1.863, 0.6], [10.092, 0.669, 2.252], [6.892, 10.088, 3.216], [3.32, 0.362, 8.804], [2.259, 7.68, 9.698], [10.352, 4.813, 5.961], [1.215, 9.743, 4.25], [9.415, 8.325, 9.368], [0.561, 3.147, 1.492], [0.111, 1.28, 9.379], [7.705, 7.107, 1.672], [8.206, 3.195, 7.758], [3.323, 3.37, 3.392], [5.11, 2.915, 7.86], [8.356, 5.643, 3.92]], "O": [[1.079, 8.594, 5.589], [1.594, 7.883, 7.885], [1.538, 0.398, 8.842], [5.668, 2.924, 9.515], [4.993, 3.3, 4.324], [9.98, 5.054, 4.26], [5.186, 5.256, 0.097], [5.433, 6.015, 4.975], [5.221, 0.835, 5.641], [2.688, 2.309, 4.818], [9.262, 6.745, 2.589], [3.977, 5.076, 2.922], [5.218, 0.048, 2.855], [2.994, 10.065, 4.366], [6.603, 3.119, 1.487], [6.597, 6.131, 7.479], [6.9, 8.368, 2.632], [6.639, 2.801, 6.862], [2.976, 9.881, 1.826], [3.929, 1.632, 7.642], [3.056, 6.138, 8.978], [3.829, 1.105, 10.353], [2.246, 3.783, 7.99], [3.849, 2.227, 2.081], [2.591, 4.266, 0.186], [6.369, 9.091, 4.824], [6.675, 0.539, 0.516], [3.542, 8.901, 9.317], [9.974, 9.399, 7.869], [7.83, 6.777, 5.182], [0.393, 0.99, 4.047], [9.66, 0.465, 0.327], [8.831, 6.81, 8.736], [6.758, 6.047, 2.916], [7.197, 1.437, 3.91], [5.707, 9.136, 7.4], [8.368, 0.036, 2.242], [7.733, 5.762, 0.536], [9.96, 6.625, 6.431], [8.802, 4.552, 6.825], [3.175, 6.847, 0.826], [8.013, 9.621, 9.267], [7.46, 4.004, 3.964], [10.225, 4.78, 1.169], [1.374, 1.453, 1.554], [1.763, 5.778, 6.154], [4.139, 7.93, 3.306], [1.431, 6.822, 2.715], [1.588, 3.868, 2.839], [8.696, 8.424, 0.756], [9.465, 2.418, 2.225], [0.411, 9.364, 2.713], [0.637, 7.953, 0.045], [9.189, 1.697, 8.177], [1.445, 0.753, 6.215], [0.391, 5.216, 9.059], [3.169, 9.762, 7.055], [0.641, 2.812, 10.005], [7.647, 0.245, 6.429], [4.561, 4.494, 7.074], [8.113, 3.963, 9.342], [4.074, 6.897, 6.903], [0.339, 3.126, 5.875]], "Si": [[3.652, 5.501, 0.009], [6.214, 9.981, 6.155], [8.109, 10.12, 0.539], [1.099, 1.97, 5.173], [1.459, 4.07, 9.347], [1.026, 7.238, 6.491], [3.945, 9.534, 3.105], [2.945, 1.07, 1.376], [5.337, 5.894, 6.582]]}}, "run_times": ["melt and quench on the learned potential PET-MAD-S 1.6, 6 runs (99 to 102 atoms): 2,827 to 8,168 s each on 4 vCPUs (AMD EPYC, Intel Xeon).", "r²SCAN+rVV10 relaxation in VASP, 6 runs (99 to 102 atoms): 148 to 324 s each on 16 vCPUs (AMD EPYC, Intel Xeon).", "r²SCAN response to a field in VASP, 4 runs (99 to 102 atoms): 338 to 561 s each on 16 vCPUs (Intel Xeon).", "r²SCAN+rVV10 force constants in VASP, 4 runs (99 to 102 atoms): 400 to 535 s each on 16 vCPUs (AMD EPYC, Intel Xeon).", "r²SCAN+rVV10 elastic constants in VASP, with no result: 936 s on 16 vCPUs (AMD EPYC).", "HSE06 levels in VASP, 4 runs (99 to 102 atoms): 76 to 144 s each on 16 vCPUs (AMD EPYC, Intel Xeon).", "r²SCAN optical spectrum in VASP, 4 runs (99 to 102 atoms): 220 to 470 s each on 16 vCPUs (AMD EPYC, Intel Xeon).", "r²SCAN+rVV10 elastic constants in VASP, 5 runs (99 to 102 atoms): 489 to 933 s each on 16 vCPUs (AMD EPYC, Intel Xeon)."]}